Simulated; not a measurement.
{"formula": "Ca3(AsO4)2", "space_group": "R-3m", "property": "infrared spectrum", "method": {"name": "r²SCAN, from the harmonic vibrations at Γ and the Born charges", "program": "dft", "known_error": "In our tests of r²SCAN on 200 measured infrared and Raman lines of 41 crystals, half of the frequencies were within 1.6% and nine in ten within 7%, soft ones worst, but no intensity was compared with a measurement."}, "notes": ["By symmetry, the optical modes are 5A1g + 6Eg, seen in Raman spectra alone; 5A2u + 6Eu, seen in infrared spectra alone; and A1u + A2g, seen in neither.", "Only a few kinds of bond are examined in naming a mode's motion, so it may also stretch others.", "The lines are at their harmonic, transverse frequencies, and a negative one is imaginary. Stability away from Γ wasn't calculated. Intensities are areas, averaged over directions and for a mole of the formula as it's written. A relative one has the largest as 100, and is null where symmetry forbids the line. Brackets give the direction of the field that is absorbed. Only the main shares of the kinetic energy are given.", "The remaining notes are on the crystal's structure and ground state.", "The gap in r²SCAN is typically 20 to 30% too narrow, by our tests."], "caution": "Some of these results are doubtful; see the notes after them.", "values": {"infrared_active_lines": 11, "strongest_line_cm-1": null, "as_calculated_for_the_unstable_structure": {"strongest_line_cm-1": 810, "its_intensity_km_per_mol": 2350, "total_intensity_km_per_mol": 7724, "highest_polar_longitudinal_frequency_cm-1": 979, "lines": [{"frequency_cm-1": -108, "symmetry": "A2g", "relative_intensity": null, "raman_active": false, "kinetic_energy": "O 100%", "motion": "turns AsO₄ groups"}, {"frequency_cm-1": 34, "symmetry": "Eu (⊥ c)", "relative_intensity": 31, "raman_active": false, "kinetic_energy": "O 51%, Ca 48%"}, {"frequency_cm-1": 47, "symmetry": "Eu (⊥ c)", "relative_intensity": 47, "raman_active": false, "kinetic_energy": "Ca 76%, O 21%"}, {"frequency_cm-1": 75, "symmetry": "A1u", "relative_intensity": null, "raman_active": false, "kinetic_energy": "O 100%", "motion": "turns AsO₄ groups"}, {"frequency_cm-1": 106, "symmetry": "Eg", "relative_intensity": null, "raman_active": true, "kinetic_energy": "Ca 40%, O 34%, As 26%"}, {"frequency_cm-1": 152, "symmetry": "Eg", "relative_intensity": null, "raman_active": true, "kinetic_energy": "O 64%, As 21%"}, {"frequency_cm-1": 165, "symmetry": "A1g", "relative_intensity": null, "raman_active": true, "kinetic_energy": "As 48%, Ca 33%, O 19%", "motion": "shifts AsO₄ groups"}, {"frequency_cm-1": 199, "symmetry": "Eg", "relative_intensity": null, "raman_active": true, "kinetic_energy": "O 53%, Ca 37%"}, {"frequency_cm-1": 225, "symmetry": "A2u (∥ c)", "relative_intensity": 8, "raman_active": false, "kinetic_energy": "Ca 79%, As 18%"}, {"frequency_cm-1": 226, "symmetry": "Eu (⊥ c)", "relative_intensity": 8, "raman_active": false, "kinetic_energy": "O 60%, Ca 39%"}, {"frequency_cm-1": 280, "symmetry": "A1g", "relative_intensity": null, "raman_active": true, "kinetic_energy": "Ca 65%, As 20%, O 15%"}, {"frequency_cm-1": 303, "symmetry": "A2u (∥ c)", "relative_intensity": 35, "raman_active": false, "kinetic_energy": "Ca 80%, O 18%"}, {"frequency_cm-1": 316, "symmetry": "Eg", "relative_intensity": null, "raman_active": true, "kinetic_energy": "O 91%", "motion": "bends AsO₄ groups"}, {"frequency_cm-1": 364, "symmetry": "Eu (⊥ c)", "relative_intensity": 17, "raman_active": false, "kinetic_energy": "O 60%, As 34%", "motion": "bends AsO₄ groups"}, {"frequency_cm-1": 388, "symmetry": "A2u (∥ c)", "relative_intensity": 25, "raman_active": false, "kinetic_energy": "O 63%, As 26%", "motion": "bends AsO₄ groups"}, {"frequency_cm-1": 388, "symmetry": "Eu (⊥ c)", "relative_intensity": 0, "raman_active": false, "kinetic_energy": "O 96%", "motion": "bends AsO₄ groups"}, {"frequency_cm-1": 402, "symmetry": "Eg", "relative_intensity": null, "raman_active": true, "kinetic_energy": "O 77%, As 22%", "motion": "bends AsO₄ groups"}, {"frequency_cm-1": 504, "symmetry": "A1g", "relative_intensity": null, "raman_active": true, "kinetic_energy": "O 85%", "motion": "bends AsO₄ groups"}, {"frequency_cm-1": 807, "symmetry": "Eg", "relative_intensity": null, "raman_active": true, "kinetic_energy": "O 81%, As 19%", "motion": "stretches As–O antisymmetrically"}, {"frequency_cm-1": 810, "symmetry": "Eu (⊥ c)", "relative_intensity": 100, "raman_active": false, "kinetic_energy": "O 80%, As 20%", "motion": "stretches As–O antisymmetrically"}, {"frequency_cm-1": 841, "symmetry": "A2u (∥ c)", "relative_intensity": 24, "raman_active": false, "kinetic_energy": "O 93%", "motion": "stretches As–O"}, {"frequency_cm-1": 856, "symmetry": "A1g", "relative_intensity": null, "raman_active": true, "kinetic_energy": "O 91%", "motion": "stretches As–O"}, {"frequency_cm-1": 894, "symmetry": "A1g", "relative_intensity": null, "raman_active": true, "kinetic_energy": "O 90%", "motion": "stretches As–O"}, {"frequency_cm-1": 914, "symmetry": "A2u (∥ c)", "relative_intensity": 34, "raman_active": false, "kinetic_energy": "O 90%", "motion": "stretches As–O"}]}}, "structure": {"cell": {"a": 5.479, "c": 18.813}, "sites": [["Ca", "3a", 0, 0, 0], ["Ca", "6c", 0, 0, 0.1986], ["As", "6c", 0, 0, 0.4044], ["O", "6c", 0, 0, 0.3158], ["O", "18h", 0.1649, 0.8351, 0.1003]], "relaxed_in": "r²SCAN", "starting_structure": "a guess, made by putting other elements into another crystal's structure, and relaxing or resizing it with learned potentials"}, "ground_state": {"method": "r²SCAN", "program": "dft", "energy_above_hull_meV_per_atom": 24, "magnetic_order": "none"}, "notes_on_the_results": {"notes": ["No line or strength counts as a value, since the structure is unstable.", "The Born charges, as means over directions and each element's atoms, are 2.64 for Ca, 3.38 for As and −1.83 for O. A line's dipole needn't follow from the mean Born charges, since their principal values run from −2.68 to −1.36 for O.", "An imaginary frequency means that in r²SCAN the crystal would distort along that vibration. Moving the atoms along the vibration at 108i cm⁻¹ would lower the space group to R-3.", "The polar mode at 34 cm⁻¹ is so soft that a small error in the forces would move it far.", "The remaining notes are on the crystal's structure and ground state.", "The crystal lies 24 meV per atom above another structure of this formula, one from the Materials Project in space group R3."]}, "run_times": {"this_property": ["r²SCAN DFPT Γ-point phonons, permittivity and Born charges with their ground state (13 atoms, 108 k-points, further k-points of its own for the field's response): 28 s on 16 vCPUs (Intel Xeon)."]}}